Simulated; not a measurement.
{"title": "Selective deposition: binding and first reactions of Hf(NMe₂)₄ [tetrakis(dimethylamido)hafnium] on bare Ta(110)", "notation": "A star marks what is bound to the surface. NMe₂ is dimethylamido.", "series": [{"series": "Selective deposition: Hf(NMe₂)₄ [tetrakis(dimethylamido)hafnium] on each surface", "what_changes": "the surface"}, {"series": "Selective deposition: each precursor on bare Ta(110)", "what_changes": "the precursor"}], "method": {"slab": "The slab was cut from the bulk crystal, with 4 atomic layers. The lowest 2 are held at the bulk's places. For this record DFT relaxed all but the 32 held atoms of the slab's 64 (Ta₆₄), in a periodic cell of 11.41 by 11.41 Å at 109° (1.23 nm²) that is 30 Å high.", "dft": "Plane-wave PAW DFT, with a cutoff of 510 eV (around which the plane waves fade out), a 3×3 mesh of k-points shifted from Γ by 0.5 and 0.5 of a step, Gaussian smearing of 0.2 eV and a dipole correction. Each gas is one molecule in a box, at the same cutoff. Structures were converged on r²SCAN+rVV10's own forces, to 0.03 eV/Å unless a doubt says otherwise, by our optimiser, in which a learned potential only chooses the next point. Each energy is then a single point with a search for lower electronic states, magnetic ones included. The values in optB88-vdW, rev-vdW-DF2 and RPBE are such single points on r²SCAN+rVV10's structures, and not those methods' own minima or saddles. RPBE has no dispersion term, so can put a state that dispersion binds, as it does a large adsorbed molecule, far too high.", "search_for_poses": "Poses of the whole molecule were proposed by the learned potential PET-MAD-S 1.6.0 and another learned potential, from 240 starts and by brief heating. DFT relaxed 6 of the lowest. The bound state is the lowest that stayed whole, of those and of the reactions' own starts, and a lower one may exist.", "search_for_reactions": "The sorts of reaction were chosen by rule, from the molecule's groups and the face's sites. Each was searched with the potential PET-MAD (PET-MAD-S 1.6, learned from r²SCAN without spin), with D3(BJ) added, from many docked starts at a few sites of each kind and from the lowest poses, by climbing from half-made bonds and by driving them. DFT followed the likeliest paths of the likeliest sorts, going by their tops and by how firmly their products are held. A product is its own path's, where one was joined, and a lower one may lie at another site. A saddle has a negative curvature in DFT, and was followed down on both sides. No barrier was searched for between the gas, the bound state and a path's own start. A lower path, or another reaction altogether, may exist.", "warnings": "The optimiser's points go through the program's interface for dynamics, which can warn of a trajectory's energy whenever the search jumps to an unrelated structure. A real change of electronic state at a given structure shows against its single point, and is then listed as a doubt.", "states": "All of these are r²SCAN+rVV10's, unless a key names another method. An atom's number is its place in the cell, and a bonded neighbour is any atom within about 1.3 times the sum of the covalent radii, which at a saddle can be a mere contact. Energies count from the surface before the step, with any arriving gas far away. An imaginary wavenumber is from DFT's curvature along a direction that the optimiser's model gave, so its size is a lower limit. Where a molecule has no bound empty level, its LUMO is a state of its box. A d band's centre is taken from 10 eV below the Fermi level to 5 eV above. The dipole is the whole cell's, and is positive where its positive end is on top. Lists of vibrations hold the other atoms still, and so can give a smaller imaginary one. Positions are those of the molecule and the atoms that hold it, with the vacuum along +z."}, "known_errors": ["This method's transition states missed our check against measurements: r²SCAN+rVV10 put 18 of 19, mostly of small molecules on silicon and metals, lower against the gas than experiments do, and was off by 0.38 eV on average (76% of their mean size, or 3.7 decades in a rate at 250 °C), and rev-vdW-DF2 by 0.30 eV (59%). A second check judged r²SCAN+rVV10's mean errors by pass marks that we fixed beforehand. Its measurements are mostly of small molecules, and its desorptions mostly of weakly bound ones, near 200 K. The 55 free-energy barriers to desorption from metals were 22% off, mostly too high, which passes, but is no better than guessing one value for all (rev-vdW-DF2 was 30% off, mostly too low, and misses). Without Au and Ag r²SCAN+rVV10's error is 32%, which would miss. The 31 on bare oxides and graphite were 18% off, which passes (rev-vdW-DF2 was 29% off, and misses). The 20 prefactors of desorption were 1.5 decades off, mostly too high, which only just passes, but is no better than guessing one value for all. The 16 free-energy barriers to a first reaction on metals were 26% off, mostly too low, which misses (rev-vdW-DF2 was 26% off, mostly too low, and misses). The 14 free-energy barriers to a layer's decomposition on metals were 51% off, mostly too high, which misses, and is no better than guessing one value for all (rev-vdW-DF2 was 50% off, and misses). The worst was four times too high, in a perfect layer that left its fragments no free site, and 3 more layers gave no value. The 10 chances that a precursor reacts at a collision were 4.2 decades off, too high in 8, which misses, and is no better than guessing one value for all (rev-vdW-DF2 was 4.0 decades off, too high in 8, and misses). About half of those references are our estimates from the dose that saturates a face, whereas the calculation is for its best site. The 12 chances that H₂ or CH₄ reacts at a collision with a metal were 1.6 decades off, too high in 12, which passes (rev-vdW-DF2 was 1.0 decades off, too high in 10, and passes). The 43 full layers' densities were 27% off, which misses. On metals the outcome was right for 42 of 43 molecules that react on heating, and 18 of 27 that leave whole, which misses. Another 5 of its slowest cases hadn't ended. No rate was checked for a precursor of Mo, Ru or Hf, on a native oxide, or for any precursor on a layer.", "In r²SCAN+rVV10, 39 bound states moved by 0.02 eV on average (1% of the binding), and by 0.2 eV at most. The tops of 34 fastest reactions moved by 0.11 eV (11% of the barrier): four were lower by 0.1 to 0.5 eV, and three were higher, the worst by 0.8 and 1.2 eV. Once a slower reaction's top fell by 0.5 eV, which made it the fastest. Both searches share their potentials and their rules for sites, so they can miss the same path.", "Outside the rates, energies are electronic ones, extrapolated to no smearing, with no zero-point, thermal or entropy terms and no spin–orbit coupling. They hold for this slab and coverage, and the slab's size wasn't varied for this case.", "The face is one ideal slab, without steps, defects or impurities other than any that its description names, and it carries one such molecule in each cell.", "These are calculated steps on ideal slabs, and no forecast of whether or where a film grows, even where the methods agree. A rule that we built on such steps called 22 of 50 published cases of selective deposition rightly (44%), where always saying “no selectivity” gets 25."], "binding": {"value": {"quantity": "adsorption energy, which is negative where it binds. With its sign turned it's the barrier to desorption, if none lies in the way of adsorption", "eV": {"r²SCAN+rVV10": -3.52, "optB88-vdW": -2.91, "rev-vdW-DF2": -2.86, "RPBE": -0.1}, "agreement": "The slab's 3 methods with dispersion agree on the sign, and span 0.66 eV, or 19% of r²SCAN+rVV10's value. RPBE, without dispersion, has the same sign as r²SCAN+rVV10."}, "relaxed_poses_above_the_lowest_in_r²SCAN+rVV10_eV": "0.00, 0.03, 0.14, 0.14, 0.44, 0.59. These are the relaxations' own energies, before any search for a lower magnetic state.", "held_by": "3 bonds between its Hf and the face's Ta and 3 bonds between its N and the face's Ta", "shortest_distances_Å": {"its Hf to the face's Ta": 3.02, "its N to the face's Ta": 2.27}, "its_most_stretched_bond": "Hf–N, by 7%", "states": {"the surface alone": {"bonded_neighbours_Å": {"Ta49": "10 Ta at 2.78 to 3.29", "Ta50": "10 Ta at 2.78 to 3.30"}, "bader_charges_e": {"Ta49": -0.13, "Ta50": -0.13}, "work_function_eV": 4.98, "d_band_centres_from_the_fermi_level_eV": {"Ta49": 0.65, "Ta50": 0.65}, "dipole_e_Å": 0.04}, "the free molecule": {"bonded_neighbours_Å": {"Hf65": "N94 2.03, N67 2.03, N76 2.03, N85 2.04", "N94": "C95 1.44, C93 1.45, Hf65 2.03"}, "bader_charges_e": {"Hf65": 2.4, "N94": -1.27}, "homo_lumo_gap_eV": {"r²SCAN+rVV10": 4.44}}, "the bound molecule": {"bonded_neighbours_Å": {"Ta49": "N85 2.34, 10 Ta at 2.84 to 3.31, Hf65 3.02", "Ta50": "N94 2.27, 10 Ta at 2.84 to 3.44, Hf65 3.12", "Hf65": "N76 2.08, N94 2.17, N67 2.17, N85 2.17, Ta49 3.02, Ta61 3.12, Ta50 3.12", "N94": "C95 1.48, C93 1.48, Hf65 2.17, Ta50 2.27"}, "bader_charges_e": {"Ta49": 0.15, "Ta50": 0.25, "Hf65": 2.16, "N94": -1.29, "sum over the atoms from the gas": -0.62}, "work_function_eV": 3.17, "dipole_e_Å": 1.25}}, "vibrations": {"method": "r²SCAN+rVV10, harmonic, with imaginary wavenumbers written as negative", "moving_atoms": "C8H24HfN4", "zero_point_energy_less_the_reactants_eV": 0.03, "wavenumbers_per_cm": [3106, 3078, 3069, 3056, 3053, 3039, 3037, 3034, 2996, 2995, 2987, 2985, 2985, 2984, 2959, 2947, 2931, 2931, 2923, 2915, 2904, 2902, 2717, 2710, 1511, 1499, 1494, 1490, 1489, 1486, 1475, 1465, 1462, 1460, 1456, 1455, 1448, 1446, 1439, 1438, 1434, 1429, 1425, 1422, 1408, 1403, 1399, 1373, 1265, 1217, 1214, 1206, 1155, 1146, 1143, 1141, 1111, 1105, 1100, 1098, 1093, 1086, 1082, 1073, 1063, 1024, 1024, 1020, 946, 912, 900, 897, 511, 508, 496, 494, 439, 430, 390, 388, 344, 319, 313, 307, 291, 289, 272, 262, 251, 247, 231, 228, 212, 210, 209, 209, 193, 186, 171, 147, 130, 113, 106, 96, 90, 77, 60, 59, 54, 38, 34]}, "positions_Å": "Ta49 3.78 5.39 13.02; Ta50 2.82 8.06 13.19; Ta61 0.95 5.41 13.19; Hf65 2.63 6.21 15.69; C66 0.68 3.88 16.02; N67 0.70 5.24 15.45; C68 -0.46 5.93 16.04; H69 0.84 3.91 17.10; H70 -0.28 3.39 15.81; H71 1.46 3.24 15.57; H72 -1.40 5.50 15.66; H73 -0.47 6.99 15.78; H74 -0.47 5.82 17.13; C75 3.76 5.41 18.70; N76 2.88 6.03 17.75; C77 1.85 6.76 18.46; H78 3.22 4.71 19.36; H79 4.56 4.85 18.21; H80 4.24 6.15 19.36; H81 1.15 7.25 17.77; H82 2.26 7.54 19.10; H83 1.24 6.09 19.10; C84 4.32 3.58 15.66; N85 4.37 4.98 15.25; C86 5.67 5.49 15.66; H87 4.39 3.44 16.75; H88 5.20 3.03 15.24; H89 3.41 3.08 15.31; H90 5.83 5.47 16.75; H91 6.49 4.85 15.24; H92 5.83 6.52 15.32; C93 1.85 9.21 16.04; N94 2.90 8.35 15.45; C95 4.17 8.82 16.02; H96 1.96 9.25 17.13; H97 1.94 10.24 15.66; H98 0.85 8.85 15.78; H99 5.03 8.31 15.57; H100 4.31 9.89 15.82; H101 4.20 8.66 17.11"}, "reactions": [{"sort": "scission of one of its C–H bonds", "equation": "Hf(NMe₂)₄ → C₈H₂₃HfN₄* + H*, by C–H scission", "reacting_bonds": {"where_the_path's_search_began": "at a C bonded to three H and one N, over one Ta atom", "bonds_to_break": ["C93–H96"], "pairs_that_the_search_drew_together": ["H96–Ta52", "C93–Ta52"]}, "outcome": "One saddle was found on the path. The product has a lower form, which a learned potential found and DFT relaxed, and the way to it wasn't calculated. The reaction energy is that form's.", "values": [{"quantity": "barrier, from the bound molecule to the highest saddle", "eV": {"r²SCAN+rVV10": 0.38, "optB88-vdW": 0.48, "rev-vdW-DF2": 0.41, "RPBE": 0.5}, "agreement": "The slab's 3 methods with dispersion span 0.10 eV, or 26% of r²SCAN+rVV10's value."}, {"quantity": "energy of the highest saddle, from the reactants apart", "eV": {"r²SCAN+rVV10": -3.13, "optB88-vdW": -2.43, "rev-vdW-DF2": -2.45, "RPBE": 0.39}, "agreement": "The slab's 3 methods with dispersion agree on the sign, and span 0.70 eV, or 22% of r²SCAN+rVV10's value. RPBE, without dispersion, has the opposite sign to r²SCAN+rVV10."}, {"quantity": "reaction energy with all the products on the surface, from the reactants apart", "eV": {"r²SCAN+rVV10": -5.09, "optB88-vdW": -4.19, "rev-vdW-DF2": -4.23, "RPBE": -1.36}, "agreement": "The slab's 3 methods with dispersion agree on the sign, and span 0.90 eV, or 18% of r²SCAN+rVV10's value. RPBE, without dispersion, has the same sign as r²SCAN+rVV10."}], "states": [{"state": "the path's start", "is": "a minimum", "energy_eV": -3.52, "lengths_Å": {"C93–H96": 1.09, "H96–Ta52": 2.8, "C93–Ta52": 2.95}, "bonded_neighbours_Å": {"Ta52": "10 Ta at 2.70 to 3.45", "C93": "H96 1.09, H98 1.10, H97 1.12, N94 1.46", "H96": "C93 1.09"}, "bader_charges_e": {"Ta52": -0.09, "C93": 0.29, "H96": 0.0, "sum over the atoms from the gas": -0.62}, "work_function_eV": 3.17, "dipole_e_Å": 1.25, "other_bonds_since_the_reactants": "Ta49–Hf65, Ta49–N94, Ta50–Hf65, Ta50–N67, Ta61–Hf65 and Ta61–N85 formed"}, {"state": "the saddle", "is": "a saddle", "energy_eV": -3.13, "lengths_Å": {"C93–H96": 1.44, "H96–Ta52": 1.9, "C93–Ta52": 2.53}, "imaginary_wavenumber_per_cm": 1097, "bonded_neighbours_Å": {"Ta52": "H96 1.90, C93 2.53, 10 Ta at 2.75 to 3.43", "C93": "H98 1.09, H97 1.10, N94 1.45, Ta52 2.53", "H96": "Ta52 1.90, Ta64 2.13"}, "bader_charges_e": {"Ta52": 0.14, "C93": 0.12, "H96": -0.26, "sum over the atoms from the gas": -0.97}, "work_function_eV": 3.21, "dipole_e_Å": 1.22, "other_bonds_since_the_reactants": "Ta49–Hf65, Ta49–N94, Ta50–Hf65, Ta50–N67, Ta61–Hf65, Ta61–N85 and Ta64–H96 formed"}, {"state": "the path's end", "is": "a minimum", "energy_eV": -4.85, "lengths_Å": {"C93–H96": 2.3, "H96–Ta52": 2.07, "C93–Ta52": 2.41}, "bonded_neighbours_Å": {"Ta52": "H96 2.07, H97 2.20, C93 2.41, 10 Ta at 2.78 to 3.33", "C93": "H98 1.11, H97 1.13, N94 1.46, Ta49 2.40, Ta52 2.41, Ta64 2.66", "H96": "Ta63 1.92, Ta64 1.99, Ta52 2.07"}, "bader_charges_e": {"Ta52": 0.3, "C93": -0.17, "H96": -0.61, "sum over the atoms from the gas": -1.65}, "work_function_eV": 3.23, "dipole_e_Å": 1.21, "other_bonds_since_the_reactants": "Ta49–Hf65, Ta49–C93, Ta49–N94, Ta50–Hf65, Ta50–N67, Ta52–H97, Ta61–Hf65, Ta61–N85 and 3 more formed"}, {"state": "the settled product", "bonded_neighbours_Å": {"Ta52": "H96 2.03, H97 2.18, C93 2.37, 10 Ta at 2.78 to 3.32", "C93": "H98 1.12, H97 1.12, N94 1.46, Ta52 2.37, Ta49 2.40, Ta64 2.54", "H96": "Ta51 1.99, Ta52 2.03, Ta63 2.05"}, "bader_charges_e": {"Ta52": 0.34, "C93": -0.21, "H96": -0.61}, "work_function_eV": 3.23, "dipole_e_Å": 1.21}], "vibrations_at_its_top": {"method": "r²SCAN+rVV10, harmonic, with imaginary wavenumbers written as negative", "moving_atoms": "C8H24HfN4", "zero_point_energy_less_the_reactants_eV": -0.12, "wavenumbers_per_cm": [3090, 3085, 3079, 3064, 3035, 3034, 3032, 3022, 3005, 2999, 2989, 2983, 2978, 2958, 2946, 2931, 2924, 2922, 2915, 2912, 2910, 2905, 2660, 1656, 1509, 1495, 1490, 1489, 1482, 1478, 1465, 1463, 1459, 1455, 1454, 1448, 1445, 1438, 1436, 1434, 1430, 1425, 1419, 1405, 1401, 1380, 1265, 1250, 1217, 1214, 1211, 1160, 1147, 1145, 1143, 1140, 1103, 1100, 1094, 1090, 1086, 1080, 1074, 1042, 1025, 1023, 965, 953, 902, 897, 797, 624, 533, 512, 497, 493, 445, 421, 412, 361, 331, 322, 316, 306, 286, 283, 278, 271, 262, 257, 245, 230, 225, 221, 213, 195, 180, 178, 160, 138, 119, 112, 108, 97, 81, 72, 67, 55, 44, 43, -1097]}, "positions_Å": {"the saddle": "Ta49 3.76 5.42 13.01; Ta50 2.82 8.06 13.20; Ta52 4.76 2.57 12.94; Ta61 0.90 5.43 13.16; Ta64 1.85 2.71 12.87; Hf65 2.56 6.17 15.67; C66 1.90 9.21 16.06; N67 2.91 8.31 15.47; C68 4.20 8.72 16.03; H69 2.03 10.23 15.68; H70 0.88 8.90 15.80; H71 2.01 9.25 17.15; H72 4.37 9.79 15.85; H73 5.04 8.19 15.56; H74 4.24 8.54 17.12; C75 3.48 4.82 18.48; N76 2.79 5.80 17.69; C77 1.99 6.66 18.56; H78 2.78 4.21 19.08; H79 4.05 4.13 17.85; H80 4.19 5.28 19.19; H81 1.39 7.37 17.97; H82 2.61 7.25 19.24; H83 1.29 6.07 19.17; C84 -0.46 6.01 16.07; N85 0.62 5.25 15.41; C86 0.55 3.89 15.96; H87 -0.41 7.07 15.79; H88 -0.39 5.91 17.16; H89 -1.44 5.64 15.75; H90 1.29 3.22 15.50; H91 0.73 3.90 17.05; H92 -0.43 3.44 15.77; C93 4.08 3.45 15.21; N94 4.22 4.90 15.20; C95 5.55 5.28 15.70; H96 3.42 2.57 14.30; H97 5.04 2.95 15.42; H98 3.35 3.11 15.96; H99 5.74 6.34 15.54; H100 5.67 5.04 16.76; H101 6.34 4.70 15.16", "the settled product": "Ta49 3.75 5.31 13.11; Ta50 2.82 8.05 13.18; Ta51 5.76 -0.03 12.86; Ta52 4.83 2.61 12.91; Ta61 0.84 5.49 13.09; Ta63 2.84 0.03 12.91; Ta64 1.91 2.77 12.92; Hf65 2.28 6.22 15.67; C66 2.05 9.33 16.01; N67 2.92 8.27 15.45; C68 4.26 8.50 16.01; H69 2.33 10.31 15.59; H70 1.00 9.16 15.78; H71 2.18 9.41 17.10; H72 4.59 9.53 15.80; H73 5.00 7.83 15.56; H74 4.27 8.35 17.10; C75 2.54 4.60 18.36; N76 2.26 5.86 17.71; C77 1.83 6.85 18.68; H78 1.67 4.25 18.94; H79 2.78 3.82 17.64; H80 3.38 4.68 19.07; H81 1.53 7.78 18.19; H82 2.63 7.09 19.40; H83 0.97 6.49 19.26; C84 -0.63 6.42 15.95; N85 0.28 5.44 15.31; C86 0.01 4.15 15.96; H87 -0.42 7.43 15.60; H88 -0.53 6.38 17.04; H89 -1.68 6.22 15.69; H90 0.71 3.38 15.63; H91 0.08 4.24 17.06; H92 -0.99 3.79 15.71; C93 3.57 3.53 14.70; N94 3.83 4.85 15.27; C95 5.04 4.90 16.11; H96 4.39 0.91 13.93; H97 4.39 2.84 15.03; H98 2.64 3.05 15.11; H99 5.26 5.93 16.39; H100 4.91 4.30 17.02; H101 5.91 4.50 15.55"}}, {"sort": "scission of its Hf–NMe₂ bond", "equation": "Hf(NMe₂)₄ → HfC₆H₁₈N₃* + C₂H₅N* + H*, in which further bonds part too", "outcome": "DFT joined no sound path from the reactants to the product. A further search near the proposed top found a saddle.", "doubts": ["Some of these results are doubtful; see the notes after them."], "values": [{"quantity": "barrier, from the bound molecule to the highest saddle", "eV": {"r²SCAN+rVV10": 0.47, "optB88-vdW": 0.57, "rev-vdW-DF2": 0.52, "RPBE": 0.61}, "agreement": "The slab's 3 methods with dispersion span 0.10 eV, or 21% of r²SCAN+rVV10's value."}, {"quantity": "energy of the highest saddle, from the reactants apart", "eV": {"r²SCAN+rVV10": -3.04, "optB88-vdW": -2.34, "rev-vdW-DF2": -2.33, "RPBE": 0.51}, "agreement": "The slab's 3 methods with dispersion agree on the sign, and span 0.71 eV, or 23% of r²SCAN+rVV10's value. RPBE, without dispersion, has the opposite sign to r²SCAN+rVV10."}, {"quantity": "reaction energy with all the products on the surface, from the reactants apart", "eV": {"r²SCAN+rVV10": -5.51, "optB88-vdW": -4.44, "rev-vdW-DF2": -4.5, "RPBE": -1.75}, "agreement": "The slab's 3 methods with dispersion agree on the sign, and span 1.07 eV, or 19% of r²SCAN+rVV10's value. RPBE, without dispersion, has the same sign as r²SCAN+rVV10."}], "states": [{"state": "the saddle", "lengths_Å": {"Hf65–N94": 2.87, "N94–Ta49": 2.38}, "imaginary_wavenumber_per_cm": 59, "bonded_neighbours_Å": {"Ta49": "N94 2.38, 10 Ta at 2.82 to 3.35, Hf65 2.88", "Hf65": "N76 2.07, N85 2.15, N67 2.16, Ta49 2.88, Ta61 3.08, Ta50 3.13", "N94": "C93 1.45, C95 1.49, Ta53 2.32, Ta49 2.38"}, "bader_charges_e": {"Ta49": 0.04, "Hf65": 1.94, "N94": -1.26}, "work_function_eV": 3.02, "dipole_e_Å": 1.36}, {"state": "the surface after the step", "is": "a minimum", "energy_eV": -5.51, "lengths_Å": {"Hf65–N67": 5.25, "N67–Ta50": 2.21}, "bonded_neighbours_Å": {"Ta50": "N67 2.21, C66 2.59, 10 Ta at 2.82 to 3.37", "Hf65": "N94 2.03, N85 2.14, N76 2.15, C86 2.80, C95 2.81, Ta61 2.84, Ta57 3.15, Ta62 3.16", "N67": "C66 1.47, C68 1.47, Ta50 2.21, Ta54 2.25, Ta55 2.46"}, "bader_charges_e": {"Ta50": 0.3, "Hf65": 1.86, "N67": -1.31, "sum over the atoms from the gas": -2.07}, "work_function_eV": 3.06, "dipole_e_Å": 1.33, "other_bonds_since_the_reactants": "Ta50–C66, Ta51–C66, Ta51–H70, Ta52–H70, Ta54–N67, Ta55–C66, Ta55–N67, Ta55–H69 and 6 more formed, and C66–H70 parted"}], "notes_on_the_results": {"doubts": ["By the surface after the step, Ta50–C66, Ta51–C66, Ta51–H70, Ta52–H70, Ta55–C66 and Ta56–H70 formed, and C66–H70 parted too. The energies include that.", "In the surface after the step the molecule comes within 2.7 Å of its periodic image, so the values are those of a crowded layer."]}}], "rates": {"about": "Rates are by transition-state theory, from each named method's energies on r²SCAN+rVV10's structures, with a value for each temperature. The spread is the range of the methods' logarithms. rev-vdW-DF2 and optB88-vdW are close kin, so their agreement shows little. Gases are ideal, with their translation, rigid rotation, symmetry number and spin. Calculated vibrations are r²SCAN+rVV10's harmonic ones, of the whole molecule and of the surface's light atoms that it engages. A small imaginary one counts as real, and any under 50 cm⁻¹ is raised to that. Estimated vibrations come from a rule of ours, which turns a gas's rigid motions into soft vibrations and is fitted to calculated ones, so their prefactors are only typical ones. On 919 calculated states, most of them outside that fit, it misses the free energy's thermal part by 12% on average (about 13-fold in a rate at 280 °C), and by far more with bulky ligands, so it's shifted to match a like calculated state where there is one. Every site is taken to cover 0.2 nm², to match the calculated one, to ignore its neighbours and to trap each molecule that strikes it while it's empty. Desorption follows from that by detailed balance. “At once” marks a constant over kT/h, about 10¹³ s⁻¹, where this theory fails and no spread is given. A reaction's rate is how fast an unreacted site is converted for good, if that were its only reaction. A product can fall back until its by-product leaves, or until a further step uses it up, which is assumed to take a second. Only the time that a site spends unreacted is counted, so a rate can exceed that step's. An H atom that splits off an arriving molecule on a metal is assumed not to return. The rate includes the wait for a molecule, so it can't exceed the collisions, and methods that all reach that limit may still differ on the barrier. Tunnelling, other conformers and a weakly bound molecule's free gliding are left out, so the spread isn't the whole error. These are single steps on an ideal face, and not rates of growth.", "celsius": [150, 250, 350, 450], "gas_pressure_Pa": 10, "log10_collisions_with_a_site_per_second": [4.1, 4.1, 4.0, 4.0], "the_whole_molecule": {"vibrations": "calculated", "entropy_of_adsorption_J_per_mol_K_at_250_C_and_1_bar": -280, "desorption": {"log10_prefactor_per_second_at_250_C": 22.5, "arrhenius_activation_energy_eV_at_250_C": {"r²SCAN+rVV10": 3.48, "rev-vdW-DF2": 2.82, "optB88-vdW": 2.87}, "log10_rate_constant_per_second": {"r²SCAN+rVV10": [-19.0, -11.0, -5.7, -1.8], "rev-vdW-DF2": [-11.1, -4.7, -0.3, 2.8], "optB88-vdW": [-11.8, -5.2, -0.8, 2.4], "spread": [7.9, 6.3, 5.4, 4.6]}}, "log10_share_of_sites_taken_if_it_did_not_react": {"r²SCAN+rVV10": [0.0, 0.0, 0.0, 0.0], "rev-vdW-DF2": [0.0, 0.0, 0.0, 0.0], "optB88-vdW": [0.0, 0.0, 0.0, 0.0], "spread": [0.0, 0.0, 0.0, 0.0]}}, "reactions": [{"equation": "Hf(NMe₂)₄ → C₈H₂₃HfN₄* + H*, by C–H scission", "vibrations": "calculated", "over_its_transition_state_from_the_bound_molecule": {"log10_prefactor_per_second_at_250_C": 12.6, "arrhenius_activation_energy_eV_at_250_C": {"r²SCAN+rVV10": 0.26, "rev-vdW-DF2": 0.28, "optB88-vdW": 0.35}, "log10_rate_constant_per_second": {"r²SCAN+rVV10": [9.6, 10.1, 10.5, 10.8], "rev-vdW-DF2": [9.3, 9.9, 10.3, 10.7], "optB88-vdW": [8.4, 9.2, 9.8, 10.2], "spread": [1.2, 0.9, 0.7, 0.6]}}, "log10_reverse_rate_constant_per_second": {"r²SCAN+rVV10": [-9.9, -5.4, -2.4, -0.2], "rev-vdW-DF2": [-7.9, -3.8, -1.0, 1.0], "optB88-vdW": [-7.6, -3.5, -0.8, 1.2], "spread": [2.3, 1.9, 1.6, 1.4]}, "log10_chance_that_a_colliding_molecule_reacts_before_it_leaves": {"r²SCAN+rVV10": [0.0, 0.0, 0.0, 0.0], "rev-vdW-DF2": [0.0, 0.0, 0.0, 0.0], "optB88-vdW": [0.0, 0.0, 0.0, 0.0], "spread": [0.0, 0.0, 0.0, 0.0]}, "log10_rate_per_site_per_second_if_it_were_the_only_reaction": {"r²SCAN+rVV10": [4.1, 4.1, 4.0, 4.0], "rev-vdW-DF2": [4.1, 4.1, 4.0, 4.0], "optB88-vdW": [4.1, 4.1, 4.0, 4.0], "spread": [0.0, 0.0, 0.0, 0.0]}}, {"equation": "Hf(NMe₂)₄ → HfC₆H₁₈N₃* + C₂H₅N* + H*, in which further bonds part too", "vibrations": "calculated and estimated", "over_its_transition_state_from_the_bound_molecule": {"log10_prefactor_per_second_at_250_C": 12.4, "log10_rate_constant_per_second": {"r²SCAN+rVV10": [7.2, 8.2, 8.9, 9.4], "rev-vdW-DF2": [6.6, 7.7, 8.5, 9.0], "optB88-vdW": [6.1, 7.3, 8.1, 8.7], "spread": [1.1, 0.9, 0.8, 0.7]}}, "log10_rate_per_site_per_second_if_it_were_the_only_reaction": {"r²SCAN+rVV10": [4.1, 4.1, 4.0, 4.0], "rev-vdW-DF2": [4.1, 4.1, 4.0, 4.0], "optB88-vdW": [4.1, 4.1, 4.0, 4.0], "spread": [0.0, 0.0, 0.0, 0.0]}}]}, "run_times": ["placing of the adsorbate's starts, by geometry alone: 7 s on 4 vCPUs (Intel Xeon).", "relaxations with a learned potential, and not DFT, 2 runs (101 atoms): 1 to 46 s each on one shared H100.", "anneals by molecular dynamics, and relaxations with a learned potential, and not DFT, 3 runs (101 atoms): 25 to 48 s each on one shared H100.", "search for poses with the learned potential PET-MAD-S 1.6.0 and D3 (101 atoms): 1,105 s on 16 vCPUs (Intel Xeon).", "r²SCAN+rVV10 relaxation, with the learned potential PET-MAD choosing the steps, 10 runs (64 to 101 atoms): 433 to 3,577 s each on 16 vCPUs (AMD EPYC, Intel Xeon).", "r²SCAN+rVV10 single point, with a search for lower electronic states (64 atoms): 1,777 s on 16 vCPUs (AMD EPYC).", "r²SCAN+rVV10 relaxation of a molecule in the DFT code, with the learned potential PET-MAD choosing the steps (37 atoms): 169 s on 16 vCPUs (AMD EPYC).", "r²SCAN+rVV10 single point of a molecule in the DFT code, with a search for lower electronic states (37 atoms): 47 s on 16 vCPUs (AMD EPYC).", "a run of the DFT code that needed more memory, 20 runs (101 atoms): 442 to 3,311 s each on 16 vCPUs (AMD EPYC, Intel Xeon).", "r²SCAN+rVV10 single point, with a search for lower electronic states, 8 runs (101 atoms): 864 to 3,735 s each on 32 vCPUs (AMD EPYC, Intel Xeon).", "search for the step's paths with the learned potential PET-MAD and D3(BJ), 2 runs (101 atoms): 1,469 to 4,242 s each on 16 vCPUs (AMD EPYC, Intel Xeon).", "r²SCAN+rVV10 search for saddles and their ends in the DFT code, with the learned potential PET-MAD choosing the steps, 2 runs (101 atoms): 21,922 to 54,105 s each on 32 vCPUs (Intel Xeon).", "rev-vdW-DF2 single point, with a search for lower electronic states, 4 runs (101 atoms): 636 to 1,362 s each on 32 vCPUs (AMD EPYC, Intel Xeon).", "optB88-vdW single point, with a search for lower electronic states, 4 runs (101 atoms): 454 to 976 s each on 32 vCPUs (AMD EPYC, Intel Xeon).", "RPBE single point, with a search for lower electronic states, 4 runs (64 to 101 atoms): 1,319 to 3,405 s each on 16 vCPUs (Intel Xeon).", "rev-vdW-DF2 single point of a molecule in the DFT code, with a search for lower electronic states (37 atoms): 23 s on 16 vCPUs (AMD EPYC).", "optB88-vdW single point of a molecule in the DFT code, with a search for lower electronic states (37 atoms): 24 s on 16 vCPUs (AMD EPYC).", "RPBE single point of a molecule in the DFT code, with a search for lower electronic states (37 atoms): 21 s on 16 vCPUs (AMD EPYC).", "rev-vdW-DF2 single point, with a search for lower electronic states (64 atoms): 2,653 s on 16 vCPUs (Intel Xeon).", "optB88-vdW single point, with a search for lower electronic states (64 atoms): 1,300 s on 16 vCPUs (Intel Xeon).", "rev-vdW-DF2 single points on 3 structures in the DFT code, with a search for lower electronic states (101 atoms): 1,413 s on 32 vCPUs (AMD EPYC).", "optB88-vdW single points on 3 structures in the DFT code, with a search for lower electronic states (101 atoms): 2,595 s on 32 vCPUs (Intel Xeon).", "RPBE single points on 3 structures in the DFT code, with a search for lower electronic states (101 atoms): 4,667 s on 32 vCPUs (Intel Xeon).", "search for the lowest product with the learned potential PET-MAD and D3(BJ) (101 atoms): 502 s on 16 vCPUs (Intel Xeon).", "r²SCAN+rVV10 search near a path's top in the DFT code, with the learned potential PET-MAD choosing the steps (101 atoms): 3,333 s on 16 vCPUs (AMD EPYC).", "r²SCAN+rVV10 force constants by finite differences in the DFT code, 13 runs (37 to 101 atoms): 1,936 to 30,176 s each on 16 vCPUs (AMD EPYC, Intel Xeon).", "RPBE single point, with a search for lower electronic states (101 atoms): 490 s on 32 vCPUs (AMD EPYC)."]}